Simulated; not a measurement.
{"material": "amorphous SiO₂/largely crystalline HfO₂ with an oxide layer of 75% Ca and 25% Zr", "family": "dipole layers between amorphous silica and largely crystalline hafnia", "design": {"dopant": "Ca", "codopant": "Zr", "share": 25}, "added_cations_1e14_per_cm2": {"Ca": 5.44, "Zr": 1.81}, "method": "Learned potentials made this structure. NEP89 quenched the two films, and PET-MAD relaxed them, and then, with every mass set to 25 u, melted the middle of the stack at 5000 K, held it at 3200 K for 4.5 ps, cooled it to 1400 K in 9 ps and then to 100 K, and relaxed it. r²SCAN at 500 eV (PAW, Γ point, dipole correction) then relaxed it for up to 12 steps, towards 0.12 eV/Å. Atoms tagged 0 stayed where the potentials put them, and those tagged 2 moved as one body. The undoped stacks' and crystalline oxides' values were calculated beforehand in the DFT code, with the same PAW files. A threshold shift is the vacuum step of a blank, which is the same stack with a layer of HfO₂, less this stack's.", "check_against_measurements": "This method missed its check: for six elements, differences between mean shifts were 0.32 V off, where 0.25 was allowed and predicting no change gives 0.44. That supports a large change's direction, and not its size. The other quantities are unchecked. No measured shift was compared for Ca. No measured shift was compared for Zr.", "limits": "There is no silicon channel, gate metal or fixed charge, and the layer was put at the interface by hand. The potentials have no explicit long-range electrostatics. PET-MAD's energies favour large dipoles more than r²SCAN's do, so it probably exaggerates differences between layers. The slab's free faces can set its gap. The melt's height is fixed by an assumed volume for each oxide, which the added thickness mostly repeats.", "note": "This is one small glass. Its step scatters from glass to glass by 0.6 to 1.2 V, depending on the layer, so only the mean of many is a prediction. A state's shares are as the DFT code divides it among the atoms, and another division would give other shares.", "zero_of_the_shifts": "The blank only adds HfO₂ to HfO₂, which should shift nothing, yet its vacuum step lies 0.26 ± 0.05 V from that of the stack with no layer, for an unknown cause. So the zero of these shifts is unsure by about that much, and those from the blank were mostly more negative than the measured ones.", "threshold_shift_of_all_cells_V": {"mean": -0.646, "standard_error": 0.07, "cells": 127, "mean_from_the_stack_with_no_layer": -0.382}, "r2SCAN": {"vacuum_step_hafnia_less_silica_eV": -0.727, "slab_gap_eV": 4.373, "highest_filled_state_shares": {"Si": 0.01, "O": 0.93, "Hf": 0.01, "Zr": 0.01, "Ca": 0.04}, "lowest_empty_state_shares": {"Si": 0.0, "O": 0.41, "Hf": 0.53, "Zr": 0.05, "Ca": 0.0}, "threshold_shift_V": -1.577, "largest_force_left_eV_per_angstrom": 0.106, "dopants": {"Ca": {"effective_coordination_number": 4.73, "oxygen_bond_angstrom": 2.355, "share_of_its_oxygens_on_Si": 0.71, "share_of_its_oxygens_on_Hf": 0.46}, "Zr": {"effective_coordination_number": 5.81, "oxygen_bond_angstrom": 2.123, "share_of_its_oxygens_on_Si": 0.23, "share_of_its_oxygens_on_Hf": 0.69}}, "Si_O_Si_bridges": 41, "oxygens_on_one_Si": 14, "O_O_bonds": 0}, "structure_from_the_learned_potentials": {"cell_angstrom": [10.5, 10.5, 29.0], "elements": "Si O Si Si Si O O Si O O Si O O O O O Si O Si O O O O Si O Si Si O O O O Si O O O Si Si Si O O O Si Si Si Si O Si O O O O O O Si O O Si O O O O O O O O O Si O O Si O O Hf Hf O O O O Hf O Hf O O O O O O O Hf O O O O Hf Hf O O O Hf Hf O O Hf Hf O O O Hf O O O O O O O Hf Hf O Hf O O O O O O O O Hf O Hf O Hf Hf O O Hf O Hf O Hf O Hf Hf O O O Zr O O O Ca Ca O O O Ca Ca Zr O Ca O Ca", "tags": "000101000001100001110101011000110100001110110110101011000011010011101011212221211122111211212222122122212211221122212211112211121211211221221111111111111111111111", "positions_angstrom": [[4.517, 4.554, 6.277], [3.075, 4.313, 6.971], [4.161, 9.939, 6.294], [6.086, 7.415, 10.869], [8.043, 7.101, 6.36], [4.244, 0.589, 10.312], [4.951, 3.144, 5.621], [3.866, 0.668, 8.775], [1.1, 3.578, 8.637], [8.564, 9.489, 8.726], [5.426, 1.963, 6.638], [9.1, 9.715, 11.38], [0.352, 7.395, 16.414], [9.339, 2.092, 8.366], [1.422, 2.11, 6.53], [8.844, 5.83, 5.764], [1.598, 0.598, 7.111], [5.224, 8.763, 10.959], [5.505, 1.916, 13.316], [7.538, 7.888, 10.418], [9.036, 8.365, 6.422], [8.134, 1.149, 14.995], [6.899, 2.22, 7.203], [5.217, 7.888, 16.315], [2.257, 0.732, 8.589], [7.706, 6.691, 13.151], [8.854, 8.688, 10.091], [7.51, 6.721, 7.858], [4.508, 1.939, 7.992], [8.569, 0.456, 6.469], [10.066, 7.579, 10.176], [10.251, 6.761, 11.597], [5.689, 4.797, 7.384], [6.731, 2.94, 13.388], [2.621, 10.382, 6.075], [6.006, 6.187, 8.156], [9.541, 4.578, 6.479], [8.461, 1.982, 6.984], [8.823, 6.169, 12.092], [5.672, 6.29, 9.758], [0.182, 7.966, 12.646], [9.264, 9.726, 7.258], [2.644, 3.01, 13.209], [4.697, 10.184, 11.584], [1.624, 3.633, 7.084], [9.84, 3.447, 13.103], [9.525, 9.103, 12.864], [5.227, 0.574, 5.823], [6.274, 6.76, 12.363], [0.638, 4.596, 6.22], [1.698, 3.091, 11.884], [5.017, 7.252, 7.436], [9.91, 10.436, 13.679], [9.616, 0.505, 15.276], [9.304, 4.631, 8.113], [4.519, 5.859, 5.286], [5.155, 7.275, 5.809], [0.322, 10.137, 7.303], [2.24, 7.7, 18.035], [5.9, 0.69, 12.254], [6.736, 7.377, 5.425], [6.689, 8.581, 16.189], [4.384, 8.617, 5.388], [4.37, 9.854, 7.934], [3.615, 9.907, 12.676], [9.832, 3.408, 10.591], [0.273, 3.883, 11.884], [8.979, 3.137, 5.962], [2.313, 4.264, 14.194], [10.008, 3.449, 8.998], [4.217, 2.818, 12.821], [0.689, 5.463, 11.597], [3.676, 2.929, 22.194], [1.974, 6.488, 19.629], [8.919, 1.518, 21.708], [3.678, 1.557, 23.668], [1.928, 4.047, 21.891], [3.555, 0.16, 19.795], [0.177, 2.932, 22.189], [7.134, 2.678, 20.041], [5.36, 1.212, 19.658], [0.12, 5.414, 19.8], [5.424, 1.518, 21.708], [3.673, 6.816, 23.639], [0.404, 4.309, 16.267], [2.028, 5.06, 18.142], [7.096, 7.916, 20.006], [1.931, 9.304, 21.88], [5.431, 6.445, 19.639], [7.907, 0.477, 17.646], [7.176, 4.377, 23.712], [5.329, 7.767, 18.031], [3.672, 4.374, 23.714], [0.179, 8.187, 22.16], [5.424, 5.525, 23.277], [8.924, 4.044, 21.897], [0.064, 1.728, 15.65], [3.682, 9.613, 23.698], [8.929, 0.262, 23.285], [1.768, 2.927, 15.835], [5.424, 4.045, 21.902], [0.178, 4.377, 23.706], [7.179, 8.183, 22.164], [3.752, 3.899, 18.377], [0.175, 6.817, 23.631], [5.422, 6.772, 21.685], [3.699, 2.646, 19.991], [8.925, 6.628, 19.542], [5.433, 9.301, 21.882], [1.928, 6.776, 21.681], [5.53, 2.447, 18.062], [8.832, 5.306, 17.905], [7.173, 1.559, 23.669], [0.18, 9.614, 23.698], [0.178, 1.558, 23.659], [8.816, 1.293, 19.532], [3.68, 8.184, 22.161], [7.173, 6.817, 23.64], [7.213, 3.969, 18.396], [3.733, 7.943, 20.057], [3.971, 8.936, 16.241], [8.966, 2.79, 18.165], [8.92, 6.773, 21.682], [7.183, 9.614, 23.703], [8.806, 8.146, 18.12], [1.967, 10.264, 17.816], [10.439, 0.131, 19.287], [1.928, 5.525, 23.27], [0.263, 7.904, 19.859], [7.173, 2.931, 22.195], [0.207, 2.628, 20.036], [7.059, 9.216, 18.361], [8.926, 5.525, 23.272], [1.78, 2.529, 17.945], [7.679, 5.846, 14.505], [5.431, 0.263, 23.286], [1.932, 1.52, 21.706], [0.111, 4.031, 18.347], [8.928, 9.302, 21.88], [1.931, 0.263, 23.284], [7.125, 0.073, 19.939], [1.719, 1.174, 19.471], [3.622, 9.206, 18.364], [7.221, 5.417, 19.869], [3.612, 3.657, 16.363], [5.36, 10.415, 17.956], [0.39, 8.821, 17.8], [7.028, 3.369, 16.315], [5.204, 1.253, 14.807], [5.453, 5.036, 18.074], [5.462, 4.563, 15.059], [8.711, 7.498, 15.895], [4.732, 6.553, 15.61], [2.275, 1.765, 14.202], [3.729, 5.379, 19.91], [3.241, 10.335, 14.683], [8.406, 1.73, 12.549], [6.557, 1.407, 16.419], [8.275, 8.252, 13.533], [8.953, 3.744, 15.158], [9.82, 9.719, 16.18], [2.149, 6.174, 16.058]]}, "structure_after_r2SCAN": {"cell_angstrom": [10.5, 10.5, 29.0], "elements": "Si O Si Si Si O O Si O O Si O O O O O Si O Si O O O O Si O Si Si O O O O Si O O O Si Si Si O O O Si Si Si Si O Si O O O O O O Si O O Si O O O O O O O O O Si O O Si O O Hf Hf O O O O Hf O Hf O O O O O O O Hf O O O O Hf Hf O O O Hf Hf O O Hf Hf O O O Hf O O O O O O O Hf Hf O Hf O O O O O O O O Hf O Hf O Hf Hf O O Hf O Hf O Hf O Hf Hf O O O Zr O O O Ca Ca O O O Ca Ca Zr O Ca O Ca", "tags": "000101000001100001110101011000110100001110110110101011000011010011101011212221211122111211212222122122212211221122212211112211121211211221221111111111111111111111", "positions_angstrom": [[4.517, 4.554, 6.277], [3.075, 4.313, 6.971], [4.161, 9.939, 6.294], [5.95, 7.416, 10.868], [8.043, 7.101, 6.36], [4.253, 0.597, 10.303], [4.951, 3.144, 5.621], [3.866, 0.668, 8.775], [1.1, 3.578, 8.637], [8.564, 9.489, 8.726], [5.426, 1.963, 6.638], [8.991, 9.703, 11.414], [0.07, 7.415, 16.446], [9.339, 2.092, 8.366], [1.422, 2.11, 6.53], [8.844, 5.83, 5.764], [1.598, 0.598, 7.111], [4.988, 8.692, 10.982], [5.328, 1.857, 13.348], [7.359, 8.011, 10.418], [9.036, 8.365, 6.422], [7.903, 1.146, 15.021], [6.899, 2.22, 7.203], [4.955, 7.916, 16.332], [2.257, 0.732, 8.589], [7.54, 6.658, 13.16], [8.748, 8.693, 10.113], [7.51, 6.721, 7.858], [4.508, 1.939, 7.992], [8.569, 0.456, 6.469], [9.906, 7.534, 10.209], [10.093, 6.723, 11.631], [5.689, 4.797, 7.384], [6.557, 2.877, 13.399], [2.621, 10.382, 6.075], [6.006, 6.187, 8.156], [9.541, 4.578, 6.479], [8.461, 1.982, 6.984], [8.652, 6.137, 12.097], [5.636, 6.267, 9.744], [0.009, 7.925, 12.691], [9.264, 9.726, 7.258], [2.463, 2.959, 13.222], [4.548, 10.15, 11.595], [1.624, 3.633, 7.084], [9.667, 3.393, 13.094], [9.354, 9.066, 12.904], [5.227, 0.574, 5.823], [6.13, 6.744, 12.349], [0.638, 4.596, 6.22], [1.546, 3.032, 11.879], [5.017, 7.252, 7.436], [9.703, 10.392, 13.742], [9.375, 0.497, 15.318], [9.304, 4.631, 8.113], [4.519, 5.859, 5.286], [5.155, 7.275, 5.809], [0.322, 10.137, 7.303], [1.953, 7.728, 18.055], [5.748, 0.596, 12.334], [6.736, 7.377, 5.425], [6.425, 8.608, 16.217], [4.384, 8.617, 5.388], [4.37, 9.854, 7.934], [3.377, 9.96, 12.609], [9.759, 3.416, 10.57], [0.136, 3.847, 11.91], [8.979, 3.137, 5.962], [2.098, 4.234, 14.159], [10.008, 3.449, 8.998], [4.038, 2.749, 12.848], [0.546, 5.437, 11.658], [3.37, 2.971, 22.206], [1.675, 6.517, 19.648], [8.614, 1.56, 21.721], [3.373, 1.599, 23.68], [1.623, 4.089, 21.904], [3.265, 0.194, 19.809], [-0.128, 2.975, 22.202], [6.835, 2.719, 20.047], [5.065, 1.245, 19.674], [-0.184, 5.447, 19.804], [5.119, 1.561, 21.72], [3.368, 6.859, 23.651], [0.136, 4.328, 16.247], [1.725, 5.086, 18.17], [6.778, 7.951, 20.022], [1.626, 9.346, 21.892], [5.136, 6.476, 19.656], [7.628, 0.513, 17.686], [6.871, 4.42, 23.725], [5.036, 7.789, 18.038], [3.368, 4.417, 23.726], [-0.126, 8.229, 22.172], [5.119, 5.567, 23.29], [8.619, 4.086, 21.91], [-0.167, 1.719, 15.663], [3.377, 9.655, 23.71], [8.624, 0.305, 23.298], [1.502, 2.948, 15.835], [5.119, 4.087, 21.914], [-0.127, 4.419, 23.719], [6.874, 8.226, 22.176], [3.461, 3.933, 18.396], [-0.13, 6.859, 23.644], [5.116, 6.814, 21.698], [3.399, 2.678, 20.002], [8.629, 6.65, 19.564], [5.128, 9.344, 21.895], [1.623, 6.819, 21.694], [5.243, 2.473, 18.069], [8.539, 5.347, 17.904], [6.868, 1.601, 23.682], [-0.125, 9.657, 23.71], [-0.127, 1.6, 23.671], [8.519, 1.329, 19.547], [3.375, 8.227, 22.174], [6.868, 6.859, 23.653], [6.924, 4.007, 18.406], [3.444, 7.979, 20.067], [3.695, 8.951, 16.253], [8.676, 2.826, 18.171], [8.615, 6.816, 21.695], [6.878, 9.656, 23.716], [8.514, 8.169, 18.161], [1.669, 10.289, 17.849], [10.146, 0.176, 19.321], [1.622, 5.567, 23.283], [-0.03, 7.938, 19.881], [6.868, 2.973, 22.207], [-0.069, 2.68, 20.033], [6.774, 9.242, 18.393], [8.621, 5.567, 23.285], [1.513, 2.551, 17.936], [7.483, 5.811, 14.509], [5.126, 0.305, 23.299], [1.627, 1.563, 21.719], [-0.181, 4.066, 18.346], [8.623, 9.344, 21.893], [1.626, 0.305, 23.296], [6.835, 0.104, 19.966], [1.43, 1.215, 19.484], [3.329, 9.239, 18.381], [6.932, 5.449, 19.883], [3.331, 3.727, 16.378], [5.076, 10.438, 17.982], [0.098, 8.849, 17.841], [6.748, 3.384, 16.317], [4.981, 1.216, 14.833], [5.165, 5.07, 18.092], [5.172, 4.573, 15.082], [8.432, 7.443, 15.967], [4.504, 6.587, 15.598], [2.066, 1.744, 14.236], [3.433, 5.409, 19.92], [3.004, 10.296, 14.643], [8.229, 1.662, 12.571], [6.301, 1.423, 16.45], [8.094, 8.215, 13.546], [8.68, 3.717, 15.13], [9.527, 9.732, 16.252], [1.862, 6.198, 16.106]]}, "run_times": ["melt and quench of 2 cells with the learned potential PET-MAD, 64 runs (162 atoms): 1,955 to 5,903 s each on 4 vCPUs (AMD EPYC, Intel Xeon).", "r²SCAN relaxation, 127 runs (162 atoms): 81 to 926 s each on 16 vCPUs (AMD EPYC, Intel Xeon).", "HSE06 single point, 4 runs (162 atoms): 489 to 983 s each on 16 vCPUs (AMD EPYC, Intel Xeon)."]}